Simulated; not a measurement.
{"formula": "Cs2PdH4", "space_group": "P4_2/mnm", "property": "surface energy and band edges", "of": {"face": "(1 0 1)", "termination": "Cs, with 2 H at 0.31 Å beneath it as cut"}, "method": {"name": "r²SCAN+rVV10 on a slab, with HSE06 for the band edges that are marked so", "program": "dft", "known_error": "In our tests on ten faces, ionisation energies were on average 0.4 eV off in HSE06 and 0.8 in r²SCAN, and up to 1.1 and 1.7 too low (MgO), and seven faces' affinities 0.3 and 0.4 eV off on average, and up to 0.9 and 1.2; the surface energy is untested."}, "notes": ["The cut breaks 12.2 Cs–H (3.12 Å) bonds per nm², for the two new faces together.", "The slab is bare and stoichiometric. A learned potential (PET-OMat) chose its cut and starting positions, from which r²SCAN+rVV10 relaxed it, with its middle held. A reconstruction may have been missed.", "The remaining notes are on the crystal's structure and ground state.", "The gap in r²SCAN+rVV10 is typically 20 to 30% too narrow, by our tests."], "values": {"surface_energy_J_per_m2": 0.18, "ionisation_energy_eV": 4.07, "electron_affinity_eV": 0.93, "ionisation_energy_hse06_eV": 4.74, "electron_affinity_hse06_eV": 0.52, "gap_at_face_eV": 3.13, "tensile_surface_stress_averaged_over_directions_N_per_m": 0.3, "outer_atoms_move_out_from_slab_middle_A": {"Cs": -0.01}}, "structure": {"cell": {"a": 6.137, "c": 8.741}, "sites": [["Cs", "4d", 0, 0.5, 0.25], ["Pd", "2a", 0, 0, 0], ["H", "4e", 0, 0, 0.1885], ["H", "4f", 0.19, 0.19, 0]], "relaxed_in": "r²SCAN+rVV10", "starting_structure": "a calculated one from the Materials Project", "slab": {"atoms": 56, "thickness_A": 20.1, "surface_cell": {"a": 6.14, "b": 10.68, "gamma": 90.0}}}, "ground_state": {"method": "r²SCAN+rVV10", "program": "dft", "energy_above_hull_meV_per_atom": 0, "magnetic_order": "none"}, "run_times": {"this_property": ["The learned potential PET-OMat, first guess at the structure, which DFT may not use (14 atoms): 11 s on 4 vCPUs (AMD EPYC).", "The learned potential PET-OMat, screening and relaxations of candidate slabs, 3 runs (at most 128 atoms): from 39 s (1 face) to 7.8 min (12 faces) on 16 vCPUs (AMD EPYC), summing to 10 min.", "r²SCAN+rVV10 relaxation in a fixed cell, 6 runs (cell with vacuum): from 17 s (28 atoms, 6 k-points, 4 steps) to 41 s (84 atoms, 3 k-points, 4 steps) on 16 vCPUs (AMD EPYC), summing to 2.5 min.", "r²SCAN+rVV10 single point, 8 runs (cell with vacuum): from 10 s (28 atoms, 12 k-points) to 30 s (84 atoms, 8 k-points) on 16 vCPUs (AMD EPYC), summing to 2.6 min.", "r²SCAN+rVV10 single point, 4 runs: from 9 s (14 atoms, 48 k-points) to 20 s (28 atoms, 4 k-points, cell with vacuum) on 4 vCPUs (AMD EPYC), summing to 52 s.", "r²SCAN+rVV10 single point with band energies, 3 runs (cell with vacuum): from 37 s (42 atoms, 12 k-points, bands at 16 k-points) to 90 s (84 atoms, 8 k-points, bands at 10 k-points) on 16 vCPUs (AMD EPYC), summing to 2.8 min.", "r²SCAN+rVV10 single point with band energies, 2 runs (14 atoms, bands at 1 k-point): 8 s (3×3×3 k-mesh) and 8 s (32 k-points) on 4 vCPUs (AMD EPYC).", "HSE06 single point with band energies (14 atoms, 3×3×3 k-mesh, bands at 3 k-points): 10 s on 16 vCPUs (AMD EPYC).", "HSE06 single point, 3 runs (cell with vacuum): from 25 s (28 atoms, 4 k-points) to 65 s (42 atoms, 4 k-points) on 16 vCPUs (AMD EPYC), summing to 2.3 min.", "Together these used 5.6 vCPU-hours.", "These runs were for 3 cuts of its faces together."]}}